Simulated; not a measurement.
{"formula": "Sc4Ru5Sn", "space_group": "P4/mmm", "property": "relaxed structure and formation energy", "method": {"name": "r²SCAN", "program": "dft", "known_error": "On alloys and other crystals with few anions or none in our tests, it missed measured formation enthalpies by 0.05 eV per atom and volumes by 1.5% on average. Its competing phases and elements may have used any of our builds. Put on one zero, their energies agreed within 0.13 meV per atom in nine of ten, but about one magnetic run in fifty ended in another state."}, "notes": ["A learned potential took the relaxation's first steps, and DFT finished it. No distortion of lower symmetry was looked for, except any that an order of spins or orbitals brings, so the crystal may be unstable against one.", "The values with spin–orbit coupling rest on a further run, with no atom moved. All the others leave it out.", "The hull is built from a list of measured and predicted phases of these elements, in the same method. Most of those were relaxed by a learned potential and then loosely by DFT, which in a few left the potential's cell as it was.", "In our tests the cohesive energies of 22 transition metals missed by 0.4 eV per atom on average, and a compound carries its elements' errors in proportion.", "The states at the Fermi level are averaged over about 0.1 eV.", "A label such as Sc1 counts that element's sites, in the structure's order.", "The formation energy is relative to hcp Sc (ferromagnetic in r²SCAN, unlike the real metal; the moments lower that metal by about 40 meV per Sc atom), hcp Ru and grey Sn.", "Our list of phases has no other structure of this formula, so none was compared.", "r²SCAN puts grey tin, the reference for Sn, about 0.1 eV per atom too far below white tin, the metal (against the real difference in Mehl et al., arXiv:2010.07168). So a metal's formation energy can be about 0.1 eV too high for each Sn atom, as our fit to measured intermetallics also finds, with a wide scatter. That changes its energy above the hull only where elemental Sn is a competing phase."], "structure": {"cell": {"a": 3.205, "c": 15.877}, "sites": [["Sc", "2g", 0, 0, 0.1002], ["Sc", "2g", 0, 0, 0.3006], ["Ru", "1c", 0.5, 0.5, 0], ["Ru", "2h", 0.5, 0.5, 0.2009], ["Ru", "2h", 0.5, 0.5, 0.403], ["Sn", "1b", 0, 0, 0.5]], "relaxed_in": "r²SCAN", "before_relaxation": {"source": "a calculated one from the Alexandria database", "space_group": "P4/mmm", "cell": {"a": 3.228, "c": 15.93}, "sites": [["Sc", "2g", 0, 0, 0.1004], ["Sc", "2g", 0, 0, 0.2999], ["Ru", "1c", 0.5, 0.5, 0], ["Ru", "2h", 0.5, 0.5, 0.2006], ["Ru", "2h", 0.5, 0.5, 0.4024], ["Sn", "1b", 0, 0, 0.5]]}}, "values": {"formation_energy_eV_per_atom": -0.511, "energy_above_hull_meV_per_atom": 45, "cohesive_energy_eV_per_atom": 5.6, "band_gap_eV": 0.0, "states_at_fermi_level_per_eV_per_atom": 0.53, "unenhanced_sommerfeld_coefficient_mJ_per_K2_per_mol_of_atoms": 1.25, "density_g_per_cm3": 8.18, "volume_Å3_per_atom": 16.31, "magnetic_order": "none", "formation_energy_with_spin_orbit_eV_per_atom": -0.509, "band_gap_with_spin_orbit_eV": 0.0, "states_at_fermi_level_with_spin_orbit_per_eV_per_atom": 0.55, "dimensions_of_bonding": 3, "is_polar": false, "nearest_neighbours_Å": {"Ru–Sn": 2.74, "Sc–Ru": 2.76}, "neighbours": {"Sc1": "8 Ru at 2.77 Å and 6 Sc (2 at 3.18 and 4 at 3.21 Å)", "Sc2": "8 Ru (4 at 2.76 and 4 at 2.79 Å), 1 Sn at 3.17 Å and 5 Sc (1 at 3.18 and 4 at 3.21 Å)", "Ru1": "8 Sc at 2.77 Å and 6 Ru (2 at 3.19 and 4 at 3.21 Å)", "Ru2": "8 Sc (4 at 2.76 and 4 at 2.77 Å) and 6 Ru (1 at 3.19 and 5 at 3.21 Å)", "Ru3": "4 Sn at 2.74 Å, 4 Sc at 2.79 Å and 6 Ru (1 at 3.08 and 5 at 3.21 Å)", "Sn": "8 Ru at 2.74 Å, 2 Sc at 3.17 Å and 4 Sn at 3.21 Å"}, "lowest_mixture_of_other_formulas": [{"formula": "Sc2Ru3Sn", "space_group": "P-3m1", "share_of_atoms": 0.6, "formation_energy_eV_per_atom": -0.555, "structure_is_by_analogy": true}, {"formula": "ScRu", "space_group": "Pm-3m", "share_of_atoms": 0.4, "formation_energy_eV_per_atom": -0.559, "structure_is_from": "the Materials Project"}], "energy_above_that_mixture_meV_per_atom": 45}, "notes_on_the_results": {"notes": ["No lower state came from starting with parallel spins."]}, "run_times": {"relaxation_and_ground_state": ["The learned potential PET-MAD, first guess at the structure, which DFT may not use (10 atoms): 11 s on 4 vCPUs (AMD EPYC).", "r²SCAN single point, 5 runs (10 atoms): from 10 s (256 k-points, light settings) to 18 s (256 k-points, spin-polarised, light settings) on 4 vCPUs (AMD EPYC), summing to 70 s.", "r²SCAN relaxation (10 atoms, 256 k-points, 4 steps): 7 s on 16 vCPUs (AMD EPYC).", "r²SCAN single point with band energies (10 atoms, 288 k-points, bands at 145 k-points): 10 s on 16 vCPUs (AMD EPYC).", "r²SCAN single point with density of states (10 atoms, 162 k-points, 1,296-point k-mesh for the density of states): 18 s on 4 vCPUs (AMD EPYC).", "r²SCAN+SOC single point with density of states (10 atoms, 162 k-points, 1,296-point k-mesh for the density of states): 32 s on 16 vCPUs (AMD EPYC).", "Together these used 20 vCPU-minutes."]}}